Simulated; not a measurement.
{"formula": "Li5MnI8", "space_group": "Cmmm", "property": "magnetic ground state among collinear orders", "method": {"name": "r²SCAN+U+rVV10 (U = 1.7 eV on Mn)", "program": "dft", "known_error": "On oxides and halides with a U in our tests, it told rightly whether a magnet has a net moment or is an antiferromagnet in 158 of 184, missed measured ordered moments by 0.3 μB on average, and gave an order to 10 of 11 that really have none. Its competing phases and elements may have used any of our builds. Put on one zero, their energies agreed within 0.13 meV per atom in nine of ten, but about one magnetic run in fifty ended in another state."}, "notes": ["The moments are spins alone, and a site's is that within a sphere whose radius is about 0.4 of its atom's shortest bond.", "A label such as I1 counts that element's sites, in the structure's order.", "The values with spin–orbit coupling rest on a further run, with no atom moved and the spins started along c. All the others leave it out.", "The polarisation is averaged over about 0.1 eV."], "caution": "Some of these results are doubtful; see the notes after them.", "values": {"magnetic_order": "ferromagnetic", "kind_of_order_is_decided_in_this_method": false, "net_moment_μB_per_formula_unit": 4.0, "magnetisation_T": 0.11, "site_moments_μB": {"Mn": 4.36, "I1": -0.04, "I3": -0.09}, "spin_polarisation_at_fermi_level_percent": 100, "whole_band_gap_of_the_insulating_spin_eV": 3.18, "with_spin_orbit": {"sizes_of_spin_moments_μB": {"Mn": 4.39}, "net_spin_moment_μB_per_formula_unit": 4.16}, "without_it_on_the_same_k_points": {"sizes_of_spin_moments_μB": {"Mn": 4.36}, "net_spin_moment_μB_per_formula_unit": 4.0}, "list_of_orders": [{"order": "parallel spins", "energy_meV_per_magnetic_atom": 0}, {"order": "spins opposed in all of the Mn–Mn pairs at 7.29 Å and none at 8.26 Å", "energy_meV_per_magnetic_atom": 2.9}, {"order": "spins opposed in half of the Mn–Mn pairs at 7.29 Å and none at 8.26 Å", "energy_meV_per_magnetic_atom": 5.9}, {"order": "spins opposed in none of the Mn–Mn pairs at 7.29 Å and all at 8.26 Å", "energy_meV_per_magnetic_atom": 6.8}]}, "structure": {"cell": {"a": 8.3, "b": 11.992, "c": 8.26}, "sites": [["Li", "2a", 0, 0, 0], ["Li", "8m", 0.25, 0.25, 0.2451], ["Mn", "2d", 0, 0, 0.5], ["I", "4i", 0, 0.2578, 0], ["I", "4j", 0, 0.2461, 0.5], ["I", "8o", 0.2384, 0, 0.2607]], "relaxed_in": "r²SCAN+U+rVV10 (U = 1.7 eV on Mn)", "starting_structure": "a calculated one, made by putting other elements into a structure from the Materials Project or the Crystallography Open Database and relaxing it with the learned potential PET-OMat"}, "ground_state": {"method": "r²SCAN+U+rVV10", "program": "dft", "energy_above_hull_meV_per_atom": 36}, "notes_on_the_results": {"notes": ["By their coarse meshes of k-points, the list's energies can be several meV off.", "The magnetic order is undecided, since the lowest states are too close to rank with confidence. One of them has opposed spins and no net moment, and the values are for another.", "This is the lowest state found from seven collinear starts. The list's distances and energies, per Mn, are from rougher runs with fewer k-points, on the structure relaxed from parallel spins. With the full k-points, and relaxed only where that promised a gain, the best other state lies 3.0 meV per Mn higher. The list leaves out further states, from +7.1 up.", "The electrons with a U may settle in several states, and this is the lowest that a search found in this cell.", "It is a half-metal, with its gap in the minority spin.", "The crystal comes out as a metal with its U, which suits insulators: a U favours moments, and an order of charges or orbitals that would open a gap can be missed.", "Spin–orbit coupling takes the ground state's density of states at the Fermi level from 0.28 to 0.38 per eV per atom."]}}